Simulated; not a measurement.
{"formula": "LaPtAl6", "space_group": "P4/mmm", "property": "optical response and colour of a metal", "method": {"name": "r²SCAN", "program": "dft", "known_error": "In our tests on 21 metals, its reflectance near 633 nm missed the measured one by 4 percentage points in the median, but by 19 to 28 in copper, TiN and AuAl₂, and in an earlier test by 38 in VN."}, "notes": ["The spectrum is that of independent particles, without local fields or spin–orbit coupling. The free electrons' damping isn't calculated, but taken as 0.1 eV. The transitions between bands are smeared by 0.1 eV, and their lifetimes, which would smooth peaks and dips, are left out.", "A reflectance is a flat surface's at normal incidence, and the colour is that of its mirror reflection in daylight. They and ε are means over polarisations. The film is free-standing and has that mean ε, and the sunlight is AM1.5G. The sphere is far smaller than the wavelength, and a value for a range is a mean over photon energy. The dip is the lowest clear local minimum from 390 to 750 nm, and its place is only rough.", "r²SCAN misplaces the f levels of La, so the transitions from or to them are unreliable.", "The lowest plasmon is taken as the first energy at which ε₁ rises through zero with an ε₂ under 2, or under 5 if that zero is sharp. The strongest peak of energy loss can lie far higher. Over 8 eV ε₁ often grazes zero, so the plasmon can be many eV wide, and another zero could have counted. Its energy hasn't been tested against measurement."], "structure": {"cell": {"a": 4.318, "c": 8.378}, "sites": [["La", "1a", 0, 0, 0], ["Pt", "1b", 0, 0, 0.5], ["Al", "2h", 0.5, 0.5, 0.1495], ["Al", "4i", 0, 0.5, 0.3358]], "relaxed_in": "r²SCAN", "starting_structure": "a calculated one from the Alexandria database"}, "values": {"unscreened_plasma_energy_of_free_electrons_eV": 4.23, "least_unscreened_plasma_energy_over_polarisations_eV": 3.71, "polarisation_of_plasmon_and_onset": "across c", "lowest_plasmon_eV": 14.8, "interband_onset_eV": null, "reflectance_percent": {"450 nm": 55, "550 nm": 56, "633 nm": 55, "650 nm": 55}, "permittivity_at_633_nm": {"ε1": 1.6, "ε2": 23}, "dip_in_reflectance": {"wavelength_nm": 460, "reflectance_percent": 55}, "interband_ε2": {"0.5 eV": 45, "0.75 eV": 43, "1 eV": 33, "1.25 eV": 29, "1.5 eV": 26, "2 eV": 23, "3 eV": 18, "5 eV": 7.3}, "colour_CIELAB": {"L*": 79, "a*": 0, "b*": 1, "C*": 1}, "sunlight_absorbed_by_an_opaque_piece_percent": 41, "daylight_through_a_10_nm_film_percent": 20, "width_of_hyperbolic_range_eV": 0.0, "absorption_of_a_small_sphere_in_water_um2_per_um3": {"400 to 700 nm": 13, "700 to 1350 nm": 5.0}, "mean_interband_ε2_from_800_to_2500_nm": 35}, "ground_state": {"method": "r²SCAN", "program": "dft", "energy_above_hull_meV_per_atom": 0, "magnetic_order": "none"}, "notes_on_the_results": {"notes": ["The free electrons' plasma energy is 4.23 eV (4.5 across c and 3.7 along c). The plasmon is given for light polarised across c, where the crystal conducts best. That polarisation's ε₁ first rises through zero at 1.41 eV, but with an ε₂ of 24 that is too damped to count as a plasmon. The lowest zero that is sharp, or has little loss, is the plasmon at 14.80 eV.", "For light polarised across c, the ε₂ of the transitions between bands is already over 1 at 0.3 eV, the lowest energy that is looked at, so no onset is given. A clear window, in which it stays under 1 just above the plasmon, is looked for only where the plasmon lies under 5 eV.", "At 633 nm, by axis, ε is 4.2 + 23i across c and −3.5 + 23i along c. Depending on the polarisation, it reflects 53% across c and 59% along c, a contrast of 5 points by the unrounded values.", "The absorption of a small sphere of it in water has no strong, clear peak between 0.5 and 5 eV, but rises to 72 μm² per μm³ by 5 eV. The sphere's plasmon needs ε₁ near −3.5 and a small ε₂.", "From 1.49 eV to 2.47 eV, ε₁ is negative for one polarisation and positive for another, and that is the widest of several such stretches. But to count as hyperbolic it has to be larger in size than ε₂ in both, and no such range is 0.05 eV wide. Within that stretch it comes nearest at 1.96 eV, where ε is 4.2 + 23i across c and −3.5 + 23i along c."]}, "run_times": {"this_property": ["r²SCAN single point with independent-particle optics (8 atoms, 384 k-points, 63 empty bands, k·p interpolation between the k-points): 6.5 min on 4 vCPUs (AMD EPYC)."]}}